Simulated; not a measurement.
{"formula": "Sr2MgGa3Sn4", "space_group": "P-4m2", "property": "plasma frequency and Fermi velocity", "method": {"name": "r²SCAN", "program": "The DFT code and BoltzTraP2 26.3.1", "known_error": "In our tests on 28 metals, its plasma frequencies missed the measured ones by 13% in the median and were mostly too high, most of all in the magnets Fe and FeSn, at 1.7 and 2.6 times the measured."}, "notes": ["BoltzTraP2 interpolated the bands from 196 irreducible k-points. The sums over the Fermi surface are at 300 K, without spin–orbit coupling. The plasma frequency is Drude's, unscreened. All electrons are taken to have one mean free path λ, which isn't calculated. Correlations that make electrons heavier are left out.", "The remaining notes are on the crystal's structure and ground state.", "r²SCAN puts grey tin, the reference for Sn, about 0.1 eV per atom too far below white tin, the metal (against the real difference in Mehl et al., arXiv:2010.07168). So a metal's formation energy can be about 0.1 eV too high for each Sn atom, as our fit to measured intermetallics also finds, with a wide scatter. That changes its energy above the hull only where elemental Sn is a competing phase."], "structure": {"cell": {"a": 4.979, "c": 10.82}, "sites": [["Sr", "2g", 0, 0.5, 0.2537], ["Mg", "1a", 0, 0, 0], ["Ga", "1b", 0.5, 0.5, 0], ["Ga", "2g", 0, 0.5, 0.6201], ["Sn", "1c", 0.5, 0.5, 0.5], ["Sn", "1d", 0, 0, 0.5], ["Sn", "2g", 0, 0.5, 0.8672]], "relaxed_in": "r²SCAN", "starting_structure": "a calculated one from the Alexandria database"}, "values": {"plasma_frequency_eV": 5.14, "rms_fermi_velocity_1e5_m_per_s": 10.0, "resistivity_times_mean_free_path_1e-16_ohm_m2": 20.6, "lowest_plasma_frequency_eV": 1.71, "highest_plasma_frequency_eV": 6.18, "resistivity_times_mean_free_path_along_best_axis_1e-16_ohm_m2": 14.8, "resistivity_times_mean_free_path_along_worst_axis_1e-16_ohm_m2": 92.3}, "ground_state": {"method": "r²SCAN", "program": "dft", "energy_above_hull_meV_per_atom": 95, "magnetic_order": "none"}, "notes_on_the_results": {"notes": ["The plasma frequency is 6.18 eV in the ab plane and 1.71 along c, with a root mean square of 5.14. On their own k-mesh, these sums have 0.27 states per eV and atom at the Fermi level.", "The resistivity times λ is 14.8 × 10⁻¹⁶ Ω m² in the ab plane and 92.3 along c, with a harmonic mean of 20.6."]}, "run_times": {"this_property": ["r²SCAN single point with band energies (10 atoms, 192 k-points, bands at 40 k-points): 24 s on 4 vCPUs (AMD EPYC).", "r²SCAN single point with band energies, 4 runs (10 atoms, 192 k-points): from 11 s (bands at 196 k-points) to 30 s (bands at 320 k-points) on 16 vCPUs, summing to 81 s.", "BoltzTraP2, band interpolation and Boltzmann transport, 3 runs (10 atoms, 5 bands): from 11 s (196 irreducible k-points) to 12 s (90 irreducible k-points) on 4 vCPUs (AMD EPYC), summing to 35 s.", "Together these used 26 vCPU-minutes."]}}